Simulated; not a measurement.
{"formula": "Ga0.867Mn0.133Sb", "space_group": "F-43m", "property": "random alloy", "of": {"alloy": "Ga1-xMnxSb", "x": 0.133}, "method": {"name": "r²SCAN+rVV10 on a special quasirandom cell of 60 atoms, at 0 K and without the entropy of mixing", "program": "The DFT code, and icet 4.0 for the arrangement", "known_error": "We have no test on such alloys, and in our tests on eight alloys of two metals, the mixing energy missed the measured or fitted one by 17 meV per atom on average, and by 48 in Cu–Au."}, "notes": ["The cell's spins were started in the ferromagnetic order that was found for MnSb. No other start was tried, so a lower state may exist, and a real alloy's spins may be disordered. The mixing energy is taken from each end member's own lowest state, which for GaSb has no moments.", "In our tests on metals, r²SCAN made strong magnets' moments 14% too large on average, and gave moments to many that have no magnetic order, which can also shift a mixing energy.", "Without a U, r²SCAN's gap in a compound with moments on an open d shell can be several times too narrow, or missing.", "The cell holds only 4 Mn atoms, so it is a rough stand-in for a random alloy.", "The distances are means over each shared site's 4 nearest atoms."], "structure": {"cell": {"a": 6.114}, "sites": [[{"Ga": 0.867, "Mn": 0.133}, "4a", 0, 0, 0], ["Sb", "4c", 0.25, 0.25, 0.25]], "relaxed_in": "r²SCAN+rVV10", "starting_structure": "one between the relaxed GaSb and MnSb, both begun in the structure of GaSb, which is a calculated one from the Materials Project"}, "values": {"mixing_energy_meV_per_atom": 8.1, "interaction_parameter_eV_per_shared_site": 0.14, "formation_energy_eV_per_atom": -0.153, "net_spin_moment_μB_per_atom": 0.27, "mean_sizes_of_spin_moments_in_atomic_spheres_μB": {"Mn": 4.07}, "density_g_per_cm3": 5.51, "volume_Å3_per_atom": 28.56, "volume_above_vegards_law_percent": 0.1, "mean_nearest_neighbour_distances_Å": {"Ga–Sb": 2.64, "Mn–Sb": 2.67}}, "ground_state": {"method": "r²SCAN+rVV10", "program": "dft", "energy_above_hull_meV_per_atom": 58}, "notes_on_the_results": {"notes": ["The cell has no gap in r²SCAN+rVV10, so HSE06 wasn't run.", "Among measured and predicted phases the hull is of GaSb (F-43m) and MnSb (P6_3/mmc), and lies 50 meV per atom below the end members in this structure, from which the mixing energy is taken.", "The mixing energy takes the end members on their usual meshes, and would be 9.3 meV per atom with them on the cell's own k-points. In our tests on small cells of metals, the k-points left errors of up to 4 meV per atom in the mixing energy.", "The structure is the supercell's average, in GaSb's symmetry, and the atoms lie up to 0.10 Å from its sites. A learned potential took the relaxation's first steps, and DFT finished it.", "The formation energy is relative to α-Ga, antiferromagnetic δ-Mn (lower in r²SCAN+rVV10 than its usual form) and rhombohedral Sb."]}, "run_times": {"this_property": ["r²SCAN+rVV10 single point, 3 runs (2 atoms): from 3 s (6×6×6 k-mesh, spin-polarised) to 5 s (9×9×9 k-mesh) on 4 vCPUs, summing to 11 s.", "r²SCAN+rVV10 relaxation (2 atoms, 7×7×7 k-mesh, 4 steps): 5 s on 4 vCPUs (Intel Xeon 6975P-C).", "r²SCAN+rVV10 single point with band energies, 2 runs (2 atoms, 7×7×7 k-mesh): 3 s (bands at 9 k-points) and 4 s (bands at 83 k-points) on 4 vCPUs.", "r²SCAN+rVV10+SOC single point with band energies, 2 runs (2 atoms, 6×6×6 k-mesh): 4 s (with a search for the band edges over many further k-points) and 5 s (bands at 8 k-points) on 4 vCPUs.", "The learned potential PET-OMat, first guess at the structure, which DFT may not use (2 atoms): 7 s on 4 vCPUs (AMD EPYC).", "r²SCAN+rVV10 single point, 8 runs: from 5 s (2 atoms, 6×6×6 k-mesh, spin-polarised) to 52 s (2 atoms, 1,920 k-points, spin-polarised) on 4 vCPUs, summing to 2.3 min.", "r²SCAN+rVV10 single point, 3 runs (spin-polarised): from 8 s (8 atoms, 256 k-points, light settings) to 7.0 min (60 atoms, 4×4×4 k-mesh) on 16 vCPUs (AMD EPYC), summing to 7.3 min.", "r²SCAN+rVV10 relaxation, 2 runs (2 atoms, spin-polarised): 10 s (8×8×8 k-mesh, 5 steps) and 14 s (12×12×12 k-mesh, 4 steps) on 4 vCPUs (AMD EPYC).", "r²SCAN+rVV10 relaxation, 7 runs (spin-polarised): from 6 s (4 atoms, 432 k-points, 2 steps) to 4.3 min (60 atoms, 3×3×3 k-mesh, 4 steps) on 16 vCPUs (AMD EPYC), summing to 5.4 min.", "r²SCAN+rVV10 single point with band energies, 3 runs (2 atoms, 15×15×15 k-mesh, spin-polarised): from 13 s (bands at 25 k-points) to 16 s (bands at 132 k-points) on 4 vCPUs (Intel Xeon), summing to 42 s.", "The learned potential PET-OMat, relaxations of the shaken end members, with the choice of their supercell (60 atoms): 32 s on 4 vCPUs (AMD EPYC).", "icet and the learned potential PET-OMat, search for a special quasirandom structure, and its relaxation to start DFT from (60 atoms): 28 s on 4 vCPUs (AMD EPYC).", "Together these used 3.7 vCPU-hours.", "Of these, the runs added for a random alloy's supercell (methods run: r²SCAN+rVV10, a learned potential) used 3.7 vCPU-hours.", "A calculation may also rest on runs that weren't added for it.", "Its runs, timed or not, include those on its pure end members."]}}